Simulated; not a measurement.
{"formula": "LiCuO", "space_group": "I4/mmm", "property": "infrared spectrum", "method": {"name": "r²SCAN, from the harmonic vibrations at Γ and the Born charges", "program": "dft", "known_error": "In our tests of r²SCAN on 200 measured infrared and Raman lines of 41 crystals, half of the frequencies were within 1.6% and nine in ten within 7%, soft ones worst, but no intensity was compared with a measurement."}, "notes": ["Only a few kinds of bond are examined in naming a mode's motion, so it may also stretch others.", "The lines are at their harmonic, transverse frequencies. Stability away from Γ wasn't calculated. Intensities are areas, averaged over directions and for a mole of the formula as it's written. A relative one has the largest as 100, and is null where symmetry forbids the line. Brackets give the direction of the field that is absorbed. Only the main shares of the kinetic energy are given.", "The remaining notes are on the crystal's structure and ground state.", "r²SCAN puts Cu's and Ag's filled d levels too high, so such a compound's gap is typically 0.8 to 1.5 eV too narrow, and can close."], "structure": {"cell": {"a": 8.394, "c": 3.824}, "sites": [["Li", "8i", 0.3518, 0, 0], ["Cu", "8h", 0.3412, 0.3412, 0], ["O", "8j", 0.1904, 0.5, 0]], "relaxed_in": "r²SCAN", "starting_structure": "a measured one from the Crystallography Open Database"}, "values": {"infrared_active_lines": 7, "strongest_line_cm-1": 588, "its_intensity_km_per_mol": 524, "total_intensity_km_per_mol": 1102, "highest_polar_longitudinal_frequency_cm-1": 654, "lines": [{"frequency_cm-1": 98, "symmetry": "B2g", "relative_intensity": null, "raman_active": true, "kinetic_energy": "Cu 99%", "motion": "bends Cu₄O₄ groups"}, {"frequency_cm-1": 98, "symmetry": "Eg", "relative_intensity": null, "raman_active": true, "kinetic_energy": "Cu 94%", "motion": "turns Cu₄O₄ groups"}, {"frequency_cm-1": 120, "symmetry": "A2g", "relative_intensity": null, "raman_active": false, "kinetic_energy": "Cu 67%, O 29%", "motion": "turns Cu₄O₄ groups"}, {"frequency_cm-1": 127, "symmetry": "B1u", "relative_intensity": null, "raman_active": false, "kinetic_energy": "Cu 100%", "motion": "bends Cu₄O₄ groups"}, {"frequency_cm-1": 140, "symmetry": "A1g", "relative_intensity": null, "raman_active": true, "kinetic_energy": "Cu 100%", "motion": "bends Cu₄O₄ groups"}, {"frequency_cm-1": 147, "symmetry": "B1g", "relative_intensity": null, "raman_active": true, "kinetic_energy": "Cu 65%, O 31%", "motion": "bends Cu₄O₄ groups"}, {"frequency_cm-1": 161, "symmetry": "Eu (⊥ c)", "relative_intensity": 0, "raman_active": false, "kinetic_energy": "Cu 85%", "motion": "bends Cu₄O₄ groups"}, {"frequency_cm-1": 236, "symmetry": "A2u (∥ c)", "relative_intensity": 0, "raman_active": false, "kinetic_energy": "O 49%, Cu 27%, Li 25%", "motion": "bends Cu₄O₄ groups"}, {"frequency_cm-1": 269, "symmetry": "A2g", "relative_intensity": null, "raman_active": false, "kinetic_energy": "Li 96%"}, {"frequency_cm-1": 276, "symmetry": "Eg", "relative_intensity": null, "raman_active": true, "kinetic_energy": "O 74%, Li 21%", "motion": "bends Cu₄O₄ groups"}, {"frequency_cm-1": 329, "symmetry": "Eu (⊥ c)", "relative_intensity": 17, "raman_active": false, "kinetic_energy": "Li 90%"}, {"frequency_cm-1": 330, "symmetry": "B2u", "relative_intensity": null, "raman_active": false, "kinetic_energy": "O 91%", "motion": "bends Cu₄O₄ groups"}, {"frequency_cm-1": 365, "symmetry": "Eu (⊥ c)", "relative_intensity": 39, "raman_active": false, "kinetic_energy": "Li 94%"}, {"frequency_cm-1": 369, "symmetry": "B2g", "relative_intensity": null, "raman_active": true, "kinetic_energy": "Li 99%"}, {"frequency_cm-1": 401, "symmetry": "B1g", "relative_intensity": null, "raman_active": true, "kinetic_energy": "Li 96%"}, {"frequency_cm-1": 465, "symmetry": "A1g", "relative_intensity": null, "raman_active": true, "kinetic_energy": "Li 91%"}, {"frequency_cm-1": 528, "symmetry": "A2u (∥ c)", "relative_intensity": 49, "raman_active": false, "kinetic_energy": "Li 67%, O 33%"}, {"frequency_cm-1": 543, "symmetry": "Eu (⊥ c)", "relative_intensity": 6, "raman_active": false, "kinetic_energy": "O 99%", "motion": "stretches Cu–O"}, {"frequency_cm-1": 548, "symmetry": "Eg", "relative_intensity": null, "raman_active": true, "kinetic_energy": "Li 78%, O 22%"}, {"frequency_cm-1": 562, "symmetry": "A2g", "relative_intensity": null, "raman_active": false, "kinetic_energy": "O 71%, Cu 29%", "motion": "stretches Cu–O antisymmetrically"}, {"frequency_cm-1": 570, "symmetry": "B2g", "relative_intensity": null, "raman_active": true, "kinetic_energy": "O 100%", "motion": "stretches Cu–O"}, {"frequency_cm-1": 579, "symmetry": "B1g", "relative_intensity": null, "raman_active": true, "kinetic_energy": "O 68%, Cu 32%", "motion": "stretches Cu–O"}, {"frequency_cm-1": 588, "symmetry": "Eu (⊥ c)", "relative_intensity": 100, "raman_active": false, "kinetic_energy": "O 72%, Cu 27%", "motion": "stretches Cu–O"}, {"frequency_cm-1": 594, "symmetry": "B2u", "relative_intensity": null, "raman_active": false, "kinetic_energy": "Li 91%"}, {"frequency_cm-1": 627, "symmetry": "A1g", "relative_intensity": null, "raman_active": true, "kinetic_energy": "O 91%", "motion": "stretches Cu–O symmetrically"}]}, "ground_state": {"method": "r²SCAN", "program": "dft", "energy_above_hull_meV_per_atom": 0, "magnetic_order": "none"}, "notes_on_the_results": {"notes": ["By symmetry, the optical modes are 3A1g + 3B1g + 3B2g + 3Eg, seen in Raman spectra alone; 2A2u + 5Eu, seen in infrared spectra alone; and 3A2g + B1u + 2B2u, seen in neither.", "The Born charges, as means over directions and each element's atoms, are 1.09 for Li, 0.58 for Cu and −1.66 for O. A line's dipole needn't follow from the mean Born charges, since their principal values run from −0.05 to 1.57 for Cu and from −2.31 to −1.10 for O."]}, "run_times": {"this_property": ["r²SCAN DFPT Γ-point phonons, permittivity and Born charges with their ground state (12 atoms, 160 k-points, further k-points of its own for the field's response): 24 s on 16 vCPUs (AMD EPYC)."]}}